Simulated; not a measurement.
{"formula": "BaSrAuN", "space_group": "Cmcm", "property": "orbital make-up of the electronic states", "method": {"name": "r²SCAN+rVV10, with Löwdin's projections of the states", "program": "our DFT code", "known_error": "In our tests on 61 crystals, our DFT code and VASP agreed within 0.05 eV on a centre and 1 point on a share nine times in ten, but another choice of orbitals often changes a share by 10 to 60% of itself, and typically moves a centre by 0.1 eV, or by 0.3 for an early metal's d and 0.7 for a metal's p."}, "notes": ["Our DFT code projects the states on free atoms' orbitals, made orthogonal by Löwdin's method, and our own script averages over energy, so counts and shares are approximate.", "A shell's centre is the mean energy of the middle 80% of its filled states, over all its element's atoms, and its marks are the means around their 10% and 90% points. Its count includes its share of the bonds, so a formally empty shell has one too.", "What a shell has below the lowest energy that is counted, as in the 2s bands of N, O and F, is left out, so its count can be short.", "Energies are from the valence-band top, and states are counted down to −12 eV, or −17 for Ba 5p. A shell may have gaps between its marks, so its centre is a mean and needn't be a level. Weight in a distant band can pull a mark far out, and the centre too.", "The shares of the highest filled and the lowest empty state are means over any states that are degenerate with them. Those within 0.3 eV can differ, since a flatter band nearby can outweigh that state.", "The rest of the states lies in shells that aren't named, such as most elements' outer s, or in no orbital, as between the atoms. Most metals' empty p shells aren't projected on, so their neighbours' counts and shares take in part of that weight.", "The empty d shells of Ba and Sr are projected on for the shares, and not for the counts.", "The d shells of Ba and Sr are wide enough to take in part of the neighbours' states, so their weight in the filled states can be too high.", "These states are calculated without spin–orbit coupling, which would split Au 5d and Ba 5p.", "The remaining notes are on the crystal's structure and ground state.", "The ground state's two gaps alone don't show whether spin–orbit coupling has inverted the bands."], "caution": "The crystal's structure or ground state is in some doubt; see the notes after the results.", "structure": {"cell": {"a": 3.85, "b": 19.541, "c": 5.303}, "sites": [["Ba", "4c", 0, 0.1005, 0.25], ["Sr", "4c", 0, 0.2846, 0.25], ["Au", "4c", 0, 0.457, 0.25], ["N", "4c", 0, 0.6966, 0.25]], "relaxed_in": "r²SCAN+rVV10", "starting_structure": "a calculated one, made by putting other elements into a structure from the Materials Project or the Crystallography Open Database and relaxing it with the learned potential PET-OMat"}, "values": {"filled_shells": {"Ba 5p": {"electrons_per_atom": 6.0, "centre_eV": -12.78, "lower_mark_eV": -13.4, "upper_mark_eV": -11.3}, "Au 5d": {"electrons_per_atom": 9.9, "centre_eV": -3.86, "lower_mark_eV": -4.5, "upper_mark_eV": -3.2}, "N 2p": {"electrons_per_atom": 4.7, "centre_eV": -0.66, "lower_mark_eV": -1.4, "upper_mark_eV": -0.3}}, "shares_within_0.3_eV_of_the_valence_band_top_percent": {"N 2p": 71, "Ba 5d": 10, "Sr 4d": 8, "Au 5d": 1, "the rest": 11}, "shares_within_0.3_eV_of_the_conduction_band_bottom_percent": {"Ba 5d": 31, "N 2p": 27, "Sr 4d": 7, "Au 5d": 1, "the rest": 33}, "shares_of_the_highest_filled_state_percent": {"N 2p": 53, "Sr 4d": 9, "Ba 5d": 3, "the rest": 35}, "shares_of_the_lowest_empty_state_percent": {"Ba 5d": 31, "N 2p": 29, "Sr 4d": 8, "Au 5d": 1, "the rest": 31}}, "ground_state": {"method": "r²SCAN+rVV10", "program": "our DFT code", "energy_above_hull_meV_per_atom": 0, "magnetic_order": "none"}, "notes_on_the_results": {"notes": ["The highest energy at which Ba 5p holds most of the states is −12.21 eV, and the next band begins 1.00 eV above that.", "The remaining notes are on the crystal's structure and ground state.", "In r²SCAN+rVV10, a gap as narrow as this crystal's is often half the real one, or less."]}, "run_times": {"this_property": ["Our DFT code, r²SCAN+rVV10 single point with density of states, 2 runs (8 atoms, 384 k-points, 2,475-point k-mesh for the density of states): 31 s each on 16 vCPUs (AMD EPYC).", "Of these, the runs added for the analysis of the shells (methods run: r²SCAN+rVV10) used 8.3 vCPU-minutes.", "Of these, the runs added for the analysis of the band edges (methods run: r²SCAN+rVV10) used 8.3 vCPU-minutes.", "A calculation may also rest on runs that weren't added for it."]}}